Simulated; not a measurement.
{"formula": "Ca6GeO8", "space_group": "Fm-3m", "property": "Seebeck coefficient against doping and temperature", "of": {"carriers": "electrons"}, "method": {"name": "Boltzmann equation at a constant relaxation time, on r²SCAN's bands with spin–orbit coupling", "program": "The DFT code and BoltzTraP2 26.3.1", "known_error": "In our only tests with gaps over 1 eV in r²SCAN, on three oxides and TiCoSb, whose gaps reach 2.2 eV, it fell short of all 14 measured coefficients, typically by a third."}, "notes": ["BoltzTraP2 interpolated the bands from 63 k-points that symmetry leaves distinct, and misses further points near the edges by about 1 meV.", "Each mass is that of one parabolic band with as many electrons and the same conductivity or Seebeck coefficient.", "While one sign of carrier conducts, the coefficient depends on how the relaxation time changes with energy, and not on its length. The second set of values has scattering in proportion to the density of states, which in doped crystals missed measurements by more, nearly always falling short, and sometimes had the wrong sign.", "The highest power factor is sought among the dopings of 10¹⁷ to 10²¹ per cm³ that give the coefficient the carriers' own sign, and leave the Fermi level within 0.5 eV of the gap.", "Doping only moves the Fermi level in the static crystal's bands, which is crude at 10²¹ per cm³. Phonon drag and polarons are left out, and whether the crystal can be so doped or so heated isn't calculated.", "The remaining notes are on the crystal's structure and ground state.", "The gap in r²SCAN is typically 20 to 30% too narrow, by our tests."], "caution": "Some of these results are doubtful; see the notes after them.", "values": {"net_doping_per_cm3": [1e+18, 1e+19, 1e+20, 1e+21], "seebeck_coefficient_microvolt_per_K": {"300 K": [-383, -194, -59, null], "600 K": [-474, -279, -110, null], "900 K": [-528, -331, -151, null]}, "seebeck_coefficient_with_scattering_by_density_of_states_microvolt_per_K": {"300 K": [-334, -152, -37, null], "600 K": [-424, -232, -75, null], "900 K": [-477, -282, -109, null]}, "conductivity_over_relaxation_time_1e18_per_ohm_m_s": {"300 K": [0.065, 0.65, 6.1, null], "600 K": [0.063, 0.63, 6.0, null], "900 K": [0.061, 0.61, 5.9, null]}, "fermi_level_above_the_conduction_band_bottom_eV": {"300 K": [-0.05, 0.02, 0.18, null], "600 K": [-0.15, -0.03, 0.16, null], "900 K": [-0.28, -0.1, 0.14, null]}, "conductivity_mass_in_electron_masses": {"300 K": [0.43, 0.44, 0.46, null], "600 K": [0.45, 0.45, 0.47, null], "900 K": [0.46, 0.46, 0.48, null]}, "seebeck_mass_in_electron_masses": {"300 K": [0.42, 0.42, 0.43, null], "600 K": [0.43, 0.43, 0.44, null], "900 K": [0.43, 0.43, 0.44, null]}, "highest_power_factor_over_relaxation_time_1e10_W_per_m_K2_s": {"300 K": 2.7, "600 K": 7.5, "900 K": 14}, "doping_at_that_power_factor_per_cm3": {"300 K": 3e+19, "600 K": 7e+19, "900 K": 1e+20}, "seebeck_coefficient_at_that_power_factor_microvolt_per_K": {"300 K": -129, "600 K": -132, "900 K": -133}, "gap_of_these_bands_eV": 3.23}, "structure": {"cell": {"a": 9.4}, "sites": [["Ca", "24d", 0, 0.25, 0.25], ["Ge", "4a", 0, 0, 0], ["O", "8c", 0.25, 0.25, 0.25], ["O", "24e", 0.2092, 0, 0]], "relaxed_in": "r²SCAN", "starting_structure": "a calculated one from the Alexandria database"}, "ground_state": {"method": "r²SCAN", "program": "dft", "energy_above_hull_meV_per_atom": 71, "magnetic_order": "none"}, "notes_on_the_results": {"notes": ["The bands have a gap of 3.23 eV, against a gap of 3.24 eV without spin–orbit coupling.", "Within 0.3 eV of their bottom, the conduction bands have minima at Γ (one valley).", "A null Seebeck coefficient at one doping is where the Fermi level would lie over 0.5 eV beyond the gap, which wasn't calculated."]}, "run_times": {"this_property": ["r²SCAN+SOC single point with band energies, 3 runs (15 atoms, 4×4×4 k-mesh): from 10 s (bands at 10 k-points) to 30 s (bands at 73 k-points) on 16 vCPUs (AMD EPYC), summing to 52 s.", "BoltzTraP2, band interpolation and Boltzmann transport (15 atoms, 15 bands, 63 irreducible k-points): 7 s on 4 vCPUs (AMD EPYC).", "BoltzTraP2, band interpolation and search for valleys (15 atoms, 15 bands, 63 irreducible k-points): 3 s on 4 vCPUs (AMD EPYC).", "Together these used 15 vCPU-minutes."]}}